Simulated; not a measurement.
{"material": "amorphous AlPO₄ on GaN", "family": "amorphous insulators on GaN and silicon carbide", "design": {"channel": "GaN", "host": "Al", "guest": "P", "share": 0.5, "nitrogen": 0}, "what": "one periodic stack of amorphous AlPO₄ and GaN(0001), with two interfaces", "formula": "Al20Ga120H18N120O89P20", "method": "Quenched from the melt with the learned potential PET-MAD, and partly relaxed in r²SCAN with the channel's inner planes held. The barriers use this stack's line-up, HSE06 edges for the channel, and dielectric-dependent PBE0 edges for the vibrating glass. The channel is two mirrored halves, whose backs are capped with hydrogen and face each other across a gap.", "check_against_measurements": {"summary": "Barriers for holes were compared with 18 photoemission values from three groups, mostly of simple oxides on GaN. A change of insulator within one group's values was 0.63 eV off, against 1.03 eV for predicting no change, but among the metal oxides alone it was hardly better than predicting no change. Barriers for electrons failed the same check (1.6 eV off, no better than no change), and oxynitrides, the interface's own dipole and the other properties are unchecked.", "properties": {"barrier for holes": {"bar": "missed, with an error in a change of 0.63 eV, where 0.5 was allowed and predicting no change gives 1.03", "least_change_taken_as_resolved": "0.65 eV"}}, "failed": {"barrier for electrons": "an error in a change of 1.63 eV, against a bar of 0.50 and 1.60 for predicting no change"}}, "known_limit": "Against 12 measured cases on GaN and SiC, ten of this method's conduction edges were within about 0.8 eV, as often high as low. MgO's was about 3 eV too low, and that of an oxide of Al and Ti 1.5 eV too high. So a change in the barrier for electrons between insulators was no better than predicting none.", "caveats": ["By our own rule, a cell is partly crystallised if its cations' strongest Bragg peak is over half a perfect crystal's. Glassy ones have 0.15 to 0.4 of it, and some lie between.", "The hybrid's gaps of these glasses can miss those of real films by about 2 eV either way. Silica's is 9.9 eV against a measured 8.9 (Afanas'ev and Stesmans, 2000), and MgO's barriers on GaN are 2.3 eV for holes and 0.1 for electrons, against a measured 1.2 and 2.8 (Supardan and colleagues, 2019)."], "against_photoemission": "This very pair wasn't compared. In the check's Al₂O₃ on GaN, the insulator's conduction edge over the channel's valence edge is 0.13 eV above the median of 3 series of measurements (whose values span 0.8 eV), and the barrier for holes is within 0.1 eV of the median of 2 series of measurements (whose values span 0.8 eV). In the check's Al₀.₆₄Ti₀.₃₆O₁.₆₈ on GaN, the insulator's conduction edge over the channel's valence edge is 1.55 eV above one group's measured value, and the barrier for holes is 0.66 eV above one group's measured value. This design may miss by another amount.", "quench_ps": 13.8, "partly_crystallised": false, "strongest_bragg_peak_of_the_cations": 0.212, "barriers_ev": {"electrons": 4.068, "holes": 1.841}, "r2scan_gap_at_one_k_point_ev": 2.222, "largest_force_left_ev_angstrom": 0.027, "structure_from_learned_potential": {"lattice_angstrom": [[9.567, 5.524, 0.0], [-9.567, 5.524, 0.0], [0.0, 0.0, 47.725]], "sites_fractional": [["Ga", 0.9846, 0.4835, 0.5877], ["Ga", 0.1684, 0.8306, 0.5874], ["Ga", 0.9985, 0.9973, 0.5852], ["Ga", 0.1733, 0.3368, 0.5855], ["Ga", 0.3392, 0.6612, 0.5897], ["Ga", 0.3397, 0.1672, 0.5897], ["Ga", 0.5063, 0.4995, 0.5885], ["Ga", 0.6662, 0.829, 0.5836], ["Ga", 0.5135, 0.0015, 0.5886], ["Ga", 0.6911, 0.336, 0.5876], ["Ga", 0.8381, 0.6685, 0.585], ["Ga", 0.8398, 0.1833, 0.5926], ["N", 0.1646, 0.6582, 0.5778], ["N", 0.3405, 0.9986, 0.5771], ["N", 0.1709, 0.1643, 0.5757], ["N", 0.341, 0.4986, 0.5732], ["N", 0.4983, 0.8313, 0.5742], ["N", 0.5113, 0.3318, 0.577], ["N", 0.6696, 0.663, 0.5731], ["N", 0.8336, 0.0025, 0.5746], ["N", 0.6697, 0.1627, 0.5734], ["N", 0.8371, 0.5076, 0.5715], ["N", 0.0059, 0.8356, 0.5727], ["N", 0.007, 0.3312, 0.5733], ["Ga", 0.1661, 0.6643, 0.5348], ["Ga", 0.3352, 0.0004, 0.5344], ["Ga", 0.1676, 0.1666, 0.5336], ["Ga", 0.3346, 0.5004, 0.5332], ["Ga", 0.4988, 0.8332, 0.5334], ["Ga", 0.5023, 0.3336, 0.5347], ["Ga", 0.6666, 0.6652, 0.5326], ["Ga", 0.8335, 0.0021, 0.5338], ["Ga", 0.6677, 0.166, 0.5334], ["Ga", 0.8335, 0.5005, 0.5321], ["Ga", 0.0005, 0.8333, 0.5324], ["Ga", 0.9996, 0.332, 0.5333], ["N", 0.0, 0.5, 0.5201], ["N", 0.1667, 0.8333, 0.5201], ["N", 0.0, 0.0, 0.5201], ["N", 0.1667, 0.3333, 0.5201], ["N", 0.3333, 0.6667, 0.5201], ["N", 0.3333, 0.1667, 0.5201], ["N", 0.5, 0.5, 0.5201], ["N", 0.6667, 0.8333, 0.5201], ["N", 0.5, 0.0, 0.5201], ["N", 0.6667, 0.3333, 0.5201], ["N", 0.8333, 0.6667, 0.5201], ["N", 0.8333, 0.1667, 0.5201], ["Ga", 0.0, 0.5, 0.4791], ["Ga", 0.1667, 0.8333, 0.4791], ["Ga", 0.0, 0.0, 0.4791], ["Ga", 0.1667, 0.3333, 0.4791], ["Ga", 0.3333, 0.6667, 0.4791], ["Ga", 0.3333, 0.1667, 0.4791], ["Ga", 0.5, 0.5, 0.4791], ["Ga", 0.6667, 0.8333, 0.4791], ["Ga", 0.5, 0.0, 0.4791], ["Ga", 0.6667, 0.3333, 0.4791], ["Ga", 0.8333, 0.6667, 0.4791], ["Ga", 0.8333, 0.1667, 0.4791], ["N", 0.1667, 0.6667, 0.4656], ["N", 0.3333, 1.0, 0.4656], ["N", 0.1667, 0.1667, 0.4656], ["N", 0.3333, 0.5, 0.4656], ["N", 0.5, 0.8333, 0.4656], ["N", 0.5, 0.3333, 0.4656], ["N", 0.6667, 0.6667, 0.4656], ["N", 0.8333, 1.0, 0.4656], ["N", 0.6667, 0.1667, 0.4656], ["N", 0.8333, 0.5, 0.4656], ["N", 0.0, 0.8333, 0.4656], ["N", 1.0, 0.3333, 0.4656], ["Ga", 0.1667, 0.6667, 0.4246], ["Ga", 0.3333, 1.0, 0.4246], ["Ga", 0.1667, 0.1667, 0.4246], ["Ga", 0.3333, 0.5, 0.4246], ["Ga", 0.5, 0.8333, 0.4246], ["Ga", 0.5, 0.3333, 0.4246], ["Ga", 0.6667, 0.6667, 0.4246], ["Ga", 0.8333, 1.0, 0.4246], ["Ga", 0.6667, 0.1667, 0.4246], ["Ga", 0.8333, 0.5, 0.4246], ["Ga", 0.0, 0.8333, 0.4246], ["Ga", 1.0, 0.3333, 0.4246], ["N", 0.0, 0.5, 0.4112], ["N", 0.1667, 0.8333, 0.4112], ["N", 0.0, 0.0, 0.4112], ["N", 0.1667, 0.3333, 0.4112], ["N", 0.3333, 0.6667, 0.4112], ["N", 0.3333, 0.1667, 0.4112], ["N", 0.5, 0.5, 0.4112], ["N", 0.6667, 0.8333, 0.4112], ["N", 0.5, 0.0, 0.4112], ["N", 0.6667, 0.3333, 0.4112], ["N", 0.8333, 0.6667, 0.4112], ["N", 0.8333, 0.1667, 0.4112], ["Ga", 0.0, 0.5, 0.3702], ["Ga", 0.1667, 0.8333, 0.3702], ["Ga", 0.0, 0.0, 0.3702], ["Ga", 0.1667, 0.3333, 0.3702], ["Ga", 0.3333, 0.6667, 0.3702], ["Ga", 0.3333, 0.1667, 0.3702], ["Ga", 0.5, 0.5, 0.3702], ["Ga", 0.6667, 0.8333, 0.3702], ["Ga", 0.5, 0.0, 0.3702], ["Ga", 0.6667, 0.3333, 0.3702], ["Ga", 0.8333, 0.6667, 0.3702], ["Ga", 0.8333, 0.1667, 0.3702], ["N", 0.1667, 0.6667, 0.3568], ["N", 0.3333, 1.0, 0.3568], ["N", 0.1667, 0.1667, 0.3568], ["N", 0.3333, 0.5, 0.3568], ["N", 0.5, 0.8333, 0.3568], ["N", 0.5, 0.3333, 0.3568], ["N", 0.6667, 0.6667, 0.3568], ["N", 0.8333, 1.0, 0.3568], ["N", 0.6667, 0.1667, 0.3568], ["N", 0.8333, 0.5, 0.3568], ["N", 0.0, 0.8333, 0.3568], ["N", 1.0, 0.3333, 0.3568], ["H", 0.3333, 1.0, 0.3354], ["H", 0.1667, 0.1667, 0.3354], ["H", 0.3333, 0.5, 0.3354], ["H", 0.5, 0.8333, 0.3354], ["H", 0.6667, 0.6667, 0.3354], ["H", 0.6667, 0.1667, 0.3354], ["H", 0.8333, 0.5, 0.3354], ["H", 0.0, 0.8333, 0.3354], ["H", 1.0, 0.3333, 0.3354], ["Ga", 0.9918, 0.5032, 0.9993], ["Ga", 0.1777, 0.8346, 0.9979], ["Ga", 0.9963, 0.9999, 0.0026], ["Ga", 0.1619, 0.3317, 0.0031], ["Ga", 0.3321, 0.6585, 0.997], ["Ga", 0.3288, 0.1691, 0.0011], ["Ga", 0.4959, 0.5098, 0.0016], ["Ga", 0.658, 0.8252, 0.9999], ["Ga", 0.5026, 0.9987, 0.9989], ["Ga", 0.653, 0.3262, 0.9988], ["Ga", 0.8263, 0.6628, 0.0021], ["Ga", 0.8304, 0.1639, 0.0001], ["N", 0.1624, 0.6635, 0.0124], ["N", 0.3373, 0.0047, 0.0124], ["N", 0.1631, 0.1653, 0.0161], ["N", 0.3245, 0.4974, 0.0149], ["N", 0.492, 0.8277, 0.0128], ["N", 0.4952, 0.3388, 0.0128], ["N", 0.6698, 0.6702, 0.0158], ["N", 0.829, 0.9977, 0.0145], ["N", 0.6645, 0.1682, 0.0132], ["N", 0.8223, 0.493, 0.0132], ["N", 0.0027, 0.83, 0.0108], ["N", 0.9937, 0.3361, 0.012], ["Ga", 0.1667, 0.6662, 0.0535], ["Ga", 0.3343, 0.0004, 0.0538], ["Ga", 0.1668, 0.1667, 0.0557], ["Ga", 0.3324, 0.5008, 0.055], ["Ga", 0.4985, 0.832, 0.0537], ["Ga", 0.4998, 0.3345, 0.0542], ["Ga", 0.6673, 0.6679, 0.0556], ["Ga", 0.8324, 0.9996, 0.0547], ["Ga", 0.6662, 0.1668, 0.054], ["Ga", 0.8316, 0.4982, 0.0544], ["Ga", 0.0013, 0.8329, 0.0538], ["Ga", 0.9986, 0.3338, 0.054], ["N", 0.0, 0.5, 0.0678], ["N", 0.1667, 0.8333, 0.0678], ["N", 0.0, 0.0, 0.0678], ["N", 0.1667, 0.3333, 0.0678], ["N", 0.3333, 0.6667, 0.0678], ["N", 0.3333, 0.1667, 0.0678], ["N", 0.5, 0.5, 0.0678], ["N", 0.6667, 0.8333, 0.0678], ["N", 0.5, 0.0, 0.0678], ["N", 0.6667, 0.3333, 0.0678], ["N", 0.8333, 0.6667, 0.0678], ["N", 0.8333, 0.1667, 0.0678], ["Ga", 0.0, 0.5, 0.1088], ["Ga", 0.1667, 0.8333, 0.1088], ["Ga", 0.0, 0.0, 0.1088], ["Ga", 0.1667, 0.3333, 0.1088], ["Ga", 0.3333, 0.6667, 0.1088], ["Ga", 0.3333, 0.1667, 0.1088], ["Ga", 0.5, 0.5, 0.1088], ["Ga", 0.6667, 0.8333, 0.1088], ["Ga", 0.5, 0.0, 0.1088], ["Ga", 0.6667, 0.3333, 0.1088], ["Ga", 0.8333, 0.6667, 0.1088], ["Ga", 0.8333, 0.1667, 0.1088], ["N", 0.1667, 0.6667, 0.1223], ["N", 0.3333, 1.0, 0.1223], ["N", 0.1667, 0.1667, 0.1223], ["N", 0.3333, 0.5, 0.1223], ["N", 0.5, 0.8333, 0.1223], ["N", 0.5, 0.3333, 0.1223], ["N", 0.6667, 0.6667, 0.1223], ["N", 0.8333, 1.0, 0.1223], ["N", 0.6667, 0.1667, 0.1223], ["N", 0.8333, 0.5, 0.1223], ["N", 0.0, 0.8333, 0.1223], ["N", 1.0, 0.3333, 0.1223], ["Ga", 0.1667, 0.6667, 0.1633], ["Ga", 0.3333, 1.0, 0.1633], ["Ga", 0.1667, 0.1667, 0.1633], ["Ga", 0.3333, 0.5, 0.1633], ["Ga", 0.5, 0.8333, 0.1633], ["Ga", 0.5, 0.3333, 0.1633], ["Ga", 0.6667, 0.6667, 0.1633], ["Ga", 0.8333, 1.0, 0.1633], ["Ga", 0.6667, 0.1667, 0.1633], ["Ga", 0.8333, 0.5, 0.1633], ["Ga", 0.0, 0.8333, 0.1633], ["Ga", 1.0, 0.3333, 0.1633], ["N", 0.0, 0.5, 0.1767], ["N", 0.1667, 0.8333, 0.1767], ["N", 0.0, 0.0, 0.1767], ["N", 0.1667, 0.3333, 0.1767], ["N", 0.3333, 0.6667, 0.1767], ["N", 0.3333, 0.1667, 0.1767], ["N", 0.5, 0.5, 0.1767], ["N", 0.6667, 0.8333, 0.1767], ["N", 0.5, 0.0, 0.1767], ["N", 0.6667, 0.3333, 0.1767], ["N", 0.8333, 0.6667, 0.1767], ["N", 0.8333, 0.1667, 0.1767], ["Ga", 0.0, 0.5, 0.2177], ["Ga", 0.1667, 0.8333, 0.2177], ["Ga", 0.0, 0.0, 0.2177], ["Ga", 0.1667, 0.3333, 0.2177], ["Ga", 0.3333, 0.6667, 0.2177], ["Ga", 0.3333, 0.1667, 0.2177], ["Ga", 0.5, 0.5, 0.2177], ["Ga", 0.6667, 0.8333, 0.2177], ["Ga", 0.5, 0.0, 0.2177], ["Ga", 0.6667, 0.3333, 0.2177], ["Ga", 0.8333, 0.6667, 0.2177], ["Ga", 0.8333, 0.1667, 0.2177], ["N", 0.1667, 0.6667, 0.2311], ["N", 0.3333, 1.0, 0.2311], ["N", 0.1667, 0.1667, 0.2311], ["N", 0.3333, 0.5, 0.2311], ["N", 0.5, 0.8333, 0.2311], ["N", 0.5, 0.3333, 0.2311], ["N", 0.6667, 0.6667, 0.2311], ["N", 0.8333, 1.0, 0.2311], ["N", 0.6667, 0.1667, 0.2311], ["N", 0.8333, 0.5, 0.2311], ["N", 0.0, 0.8333, 0.2311], ["N", 1.0, 0.3333, 0.2311], ["H", 0.3333, 1.0, 0.2525], ["H", 0.1667, 0.1667, 0.2525], ["H", 0.3333, 0.5, 0.2525], ["H", 0.5, 0.8333, 0.2525], ["H", 0.6667, 0.6667, 0.2525], ["H", 0.6667, 0.1667, 0.2525], ["H", 0.8333, 0.5, 0.2525], ["H", 0.0, 0.8333, 0.2525], ["H", 1.0, 0.3333, 0.2525], ["Al", 0.6877, 0.9927, 0.8406], ["Al", 0.4224, 0.5894, 0.7076], ["O", 0.3118, 0.5002, 0.7371], ["O", 0.9747, 0.9955, 0.7095], ["O", 0.6188, 0.892, 0.8712], ["O", 0.8972, 0.1671, 0.7199], ["O", 0.4402, 0.0109, 0.8813], ["O", 0.0789, 0.1587, 0.7509], ["O", 0.1135, 0.546, 0.8456], ["O", 0.0205, 0.5735, 0.7926], ["P", 0.7424, 0.6464, 0.8085], ["P", 0.6918, 0.0044, 0.9505], ["O", 0.807, 0.3696, 0.8294], ["P", 0.1599, 0.1758, 0.9548], ["O", 0.9521, 0.9194, 0.6254], ["O", 0.9247, 0.0675, 0.7986], ["P", 0.2608, 0.6728, 0.8424], ["O", 0.1641, 0.3093, 0.9646], ["O", 0.3369, 0.3374, 0.6656], ["O", 0.8179, 0.1435, 0.9613], ["O", 0.4155, 0.6003, 0.6719], ["Al", 0.4467, 0.1603, 0.8731], ["O", 0.1477, 0.1783, 0.9225], ["O", 0.8317, 0.8333, 0.8641], ["O", 0.008, 0.3133, 0.8129], ["O", 0.821, 0.9632, 0.7501], ["O", 0.5918, 0.2506, 0.7979], ["P", 0.6343, 0.0421, 0.6573], ["O", 0.6195, 0.6317, 0.8256], ["O", 0.7596, 0.6117, 0.9629], ["O", 0.4086, 0.8127, 0.9244], ["Al", 0.5538, 0.681, 0.6445], ["O", 0.839, 0.3482, 0.6118], ["O", 0.2998, 0.1172, 0.8475], ["O", 0.8146, 0.6975, 0.7128], ["O", 0.6985, 0.947, 0.6643], ["O", 0.8639, 0.6764, 0.8304], ["Al", 0.7846, 0.918, 0.785], ["O", 0.8715, 0.1071, 0.8462], ["O", 0.3169, 0.736, 0.8709], ["O", 0.6912, 0.4636, 0.6901], ["O", 0.7378, 0.437, 0.9254], ["P", 0.6537, 0.2554, 0.8268], ["O", 0.022, 0.763, 0.8699], ["O", 0.6879, 0.9915, 0.919], ["O", 0.0329, 0.3302, 0.6738], ["O", 0.6782, 0.8098, 0.6218], ["P", 0.686, 0.6029, 0.6957], ["O", 0.3808, 0.6528, 0.6261], ["O", 0.1254, 0.1916, 0.8305], ["Al", 0.2409, 0.1776, 0.7649], ["O", 0.6448, 0.7139, 0.9124], ["O", 0.2173, 0.8624, 0.7675], ["O", 0.2544, 0.0683, 0.74], ["P", 0.9913, 0.8065, 0.6363], ["O", 0.0318, 0.0407, 0.9649], ["O", 0.3077, 0.1001, 0.6782], ["O", 0.4683, 0.7399, 0.7297], ["O", 0.7401, 0.1857, 0.6684], ["P", 0.2739, 0.7494, 0.9414], ["Al", 0.7387, 0.875, 0.8968], ["Al", 0.4256, 0.0597, 0.6944], ["O", 0.6461, 0.881, 0.8099], ["O", 0.2102, 0.0838, 0.7976], ["Al", 0.9733, 0.84, 0.7033], ["O", 0.4932, 0.6449, 0.7762], ["O", 0.5016, 0.2483, 0.908], ["O", 0.1551, 0.6959, 0.9198], ["Al", 0.0527, 0.2419, 0.6472], ["O", 0.88, 0.6671, 0.6238], ["O", 0.5055, 0.6224, 0.9722], ["P", 0.9469, 0.0746, 0.733], ["O", 0.905, 0.1292, 0.6262], ["O", 0.1313, 0.9518, 0.9134], ["O", 0.5589, 0.9988, 0.9624], ["O", 0.0883, 0.0843, 0.875], ["O", 0.6105, 0.0392, 0.6251], ["O", 0.0474, 0.9266, 0.8315], ["O", 0.2624, 0.6306, 0.9602], ["P", 0.9387, 0.8056, 0.8514], ["Al", 0.5152, 0.6954, 0.8114], ["O", 0.493, 0.985, 0.6714], ["O", 0.5757, 0.2818, 0.8505], ["P", 0.2298, 0.9201, 0.7383], ["Al", 0.335, 0.4749, 0.6435], ["P", 0.5719, 0.3399, 0.9329], ["O", 0.5011, 0.5138, 0.6268], ["O", 0.8289, 0.3688, 0.7112], ["Al", 0.9829, 0.4581, 0.8192], ["O", 0.3519, 0.9327, 0.7207], ["O", 0.7043, 0.8803, 0.9629], ["Al", 0.4619, 0.8742, 0.8891], ["O", 0.5823, 0.2741, 0.9607], ["O", 0.2576, 0.7772, 0.8213], ["P", 0.9772, 0.1715, 0.8224], ["O", 0.5654, 0.2156, 0.7064], ["O", 0.7037, 0.5169, 0.7924], ["O", 0.5175, 0.4402, 0.9373], ["O", 0.6845, 0.6739, 0.6685], ["P", 0.3875, 0.6388, 0.7541], ["O", 0.0952, 0.8234, 0.7224], ["O", 0.1802, 0.3646, 0.6243], ["O", 0.4025, 0.3199, 0.7697], ["P", 0.2766, 0.1848, 0.6569], ["Al", 0.1801, 0.7161, 0.7876], ["P", 0.0618, 0.0372, 0.904], ["Al", 0.8841, 0.2673, 0.6929], ["P", 0.8458, 0.5664, 0.9433], ["O", 0.3621, 0.6276, 0.83], ["Al", 0.0732, 0.7789, 0.9051], ["O", 0.8062, 0.7738, 0.7894], ["O", 0.1377, 0.8482, 0.6258], ["O", 0.5571, 0.554, 0.7135], ["P", 0.6871, 0.3575, 0.7138], ["O", 0.2573, 0.8525, 0.9616], ["O", 0.6352, 0.1097, 0.8313], ["Al", 0.8153, 0.9544, 0.6375], ["O", 0.9093, 0.9651, 0.9127], ["O", 0.9898, 0.8115, 0.6677], ["O", 0.1173, 0.126, 0.6554], ["O", 0.3364, 0.1727, 0.6285], ["Al", 0.5954, 0.6243, 0.9424], ["O", 0.6663, 0.3985, 0.7427], ["O", 0.2868, 0.6679, 0.7697], ["O", 0.2942, 0.1752, 0.9629], ["Al", 0.5723, 0.3655, 0.7747], ["O", 0.9143, 0.6822, 0.9225], ["O", 0.9388, 0.532, 0.961], ["P", 0.1791, 0.0819, 0.8284]]}, "structure_after_r2scan": {"lattice_angstrom": [[9.567, 5.524, 0.0], [-9.567, 5.524, 0.0], [0.0, 0.0, 47.725]], "sites_fractional": [["Ga", 0.9841, 0.4841, 0.5881], ["Ga", 0.1669, 0.8318, 0.5879], ["Ga", 0.9969, 0.9975, 0.5854], ["Ga", 0.173, 0.3373, 0.5855], ["Ga", 0.3379, 0.6619, 0.5898], ["Ga", 0.3377, 0.1672, 0.5902], ["Ga", 0.5056, 0.5004, 0.589], ["Ga", 0.6653, 0.83, 0.5837], ["Ga", 0.5118, 0.0019, 0.589], ["Ga", 0.6897, 0.336, 0.588], ["Ga", 0.8377, 0.6687, 0.5857], ["Ga", 0.8393, 0.1845, 0.5923], ["N", 0.1636, 0.6594, 0.578], ["N", 0.3391, 0.9993, 0.5772], ["N", 0.1698, 0.1644, 0.5757], ["N", 0.3408, 0.4995, 0.5733], ["N", 0.4975, 0.8321, 0.5743], ["N", 0.5098, 0.3319, 0.5774], ["N", 0.6695, 0.6637, 0.5735], ["N", 0.833, 0.0027, 0.5744], ["N", 0.6686, 0.1627, 0.5735], ["N", 0.8362, 0.508, 0.5718], ["N", 0.0045, 0.8357, 0.5729], ["N", 0.0068, 0.3322, 0.5733], ["Ga", 0.1658, 0.6644, 0.535], ["Ga", 0.335, 0.0004, 0.5346], ["Ga", 0.1674, 0.1666, 0.5338], ["Ga", 0.3347, 0.5006, 0.5333], ["Ga", 0.4986, 0.8335, 0.5335], ["Ga", 0.5022, 0.3336, 0.535], ["Ga", 0.6667, 0.6651, 0.533], ["Ga", 0.8335, 0.0021, 0.5338], ["Ga", 0.6675, 0.166, 0.5335], ["Ga", 0.8335, 0.5007, 0.5323], ["Ga", 0.0003, 0.8333, 0.5327], ["Ga", 0.9996, 0.3322, 0.5333], ["N", 0.0, 0.5, 0.5201], ["N", 0.1667, 0.8333, 0.5201], ["N", 0.0, 0.0, 0.5201], ["N", 0.1667, 0.3333, 0.5201], ["N", 0.3333, 0.6667, 0.5201], ["N", 0.3333, 0.1667, 0.5201], ["N", 0.5, 0.5, 0.5201], ["N", 0.6667, 0.8333, 0.5201], ["N", 0.5, 0.0, 0.5201], ["N", 0.6667, 0.3333, 0.5201], ["N", 0.8333, 0.6667, 0.5201], ["N", 0.8333, 0.1667, 0.5201], ["Ga", 0.0, 0.5, 0.4791], ["Ga", 0.1667, 0.8333, 0.4791], ["Ga", 0.0, 0.0, 0.4791], ["Ga", 0.1667, 0.3333, 0.4791], ["Ga", 0.3333, 0.6667, 0.4791], ["Ga", 0.3333, 0.1667, 0.4791], ["Ga", 0.5, 0.5, 0.4791], ["Ga", 0.6667, 0.8333, 0.4791], ["Ga", 0.5, 0.0, 0.4791], ["Ga", 0.6667, 0.3333, 0.4791], ["Ga", 0.8333, 0.6667, 0.4791], ["Ga", 0.8333, 0.1667, 0.4791], ["N", 0.1667, 0.6667, 0.4656], ["N", 0.3333, 1.0, 0.4656], ["N", 0.1667, 0.1667, 0.4656], ["N", 0.3333, 0.5, 0.4656], ["N", 0.5, 0.8333, 0.4656], ["N", 0.5, 0.3333, 0.4656], ["N", 0.6667, 0.6667, 0.4656], ["N", 0.8333, 1.0, 0.4656], ["N", 0.6667, 0.1667, 0.4656], ["N", 0.8333, 0.5, 0.4656], ["N", 0.0, 0.8333, 0.4656], ["N", 1.0, 0.3333, 0.4656], ["Ga", 0.1667, 0.6667, 0.4246], ["Ga", 0.3333, 1.0, 0.4246], ["Ga", 0.1667, 0.1667, 0.4246], ["Ga", 0.3333, 0.5, 0.4246], ["Ga", 0.5, 0.8333, 0.4246], ["Ga", 0.5, 0.3333, 0.4246], ["Ga", 0.6667, 0.6667, 0.4246], ["Ga", 0.8333, 1.0, 0.4246], ["Ga", 0.6667, 0.1667, 0.4246], ["Ga", 0.8333, 0.5, 0.4246], ["Ga", 0.0, 0.8333, 0.4246], ["Ga", 1.0, 0.3333, 0.4246], ["N", 0.0, 0.5, 0.4112], ["N", 0.1667, 0.8333, 0.4112], ["N", 0.0, 0.0, 0.4112], ["N", 0.1667, 0.3333, 0.4112], ["N", 0.3333, 0.6667, 0.4112], ["N", 0.3333, 0.1667, 0.4112], ["N", 0.5, 0.5, 0.4112], ["N", 0.6667, 0.8333, 0.4112], ["N", 0.5, 0.0, 0.4112], ["N", 0.6667, 0.3333, 0.4112], ["N", 0.8333, 0.6667, 0.4112], ["N", 0.8333, 0.1667, 0.4112], ["Ga", 0.0, 0.5, 0.3702], ["Ga", 0.1667, 0.8333, 0.3702], ["Ga", 0.0, 0.0, 0.3702], ["Ga", 0.1667, 0.3333, 0.3702], ["Ga", 0.3333, 0.6667, 0.3702], ["Ga", 0.3333, 0.1667, 0.3702], ["Ga", 0.5, 0.5, 0.3702], ["Ga", 0.6667, 0.8333, 0.3702], ["Ga", 0.5, 0.0, 0.3702], ["Ga", 0.6667, 0.3333, 0.3702], ["Ga", 0.8333, 0.6667, 0.3702], ["Ga", 0.8333, 0.1667, 0.3702], ["N", 0.1667, 0.6667, 0.3568], ["N", 0.3333, 1.0, 0.3568], ["N", 0.1667, 0.1667, 0.3568], ["N", 0.3333, 0.5, 0.3568], ["N", 0.5, 0.8333, 0.3568], ["N", 0.5, 0.3333, 0.3568], ["N", 0.6667, 0.6667, 0.3568], ["N", 0.8333, 1.0, 0.3568], ["N", 0.6667, 0.1667, 0.3568], ["N", 0.8333, 0.5, 0.3568], ["N", 0.0, 0.8333, 0.3568], ["N", 1.0, 0.3333, 0.3568], ["H", 0.3333, 1.0, 0.3354], ["H", 0.1667, 0.1667, 0.3354], ["H", 0.3333, 0.5, 0.3354], ["H", 0.5, 0.8333, 0.3354], ["H", 0.6667, 0.6667, 0.3354], ["H", 0.6667, 0.1667, 0.3354], ["H", 0.8333, 0.5, 0.3354], ["H", 0.0, 0.8333, 0.3354], ["H", 1.0, 0.3333, 0.3354], ["Ga", 0.9916, 0.5036, 0.9991], ["Ga", 0.1779, 0.8357, 0.9978], ["Ga", 0.9957, 0.0008, 0.0025], ["Ga", 0.1625, 0.3332, 0.0029], ["Ga", 0.3312, 0.6603, 0.9971], ["Ga", 0.329, 0.1701, 0.0009], ["Ga", 0.4972, 0.5118, 0.0013], ["Ga", 0.6569, 0.8245, 0.9992], ["Ga", 0.5027, 0.9998, 0.9988], ["Ga", 0.6522, 0.3264, 0.9992], ["Ga", 0.8268, 0.6635, 0.0016], ["Ga", 0.8304, 0.1648, 0.0001], ["N", 0.162, 0.6643, 0.0124], ["N", 0.3375, 0.0058, 0.0123], ["N", 0.1633, 0.1666, 0.016], ["N", 0.3256, 0.4991, 0.0147], ["N", 0.4922, 0.8287, 0.0127], ["N", 0.4947, 0.34, 0.0129], ["N", 0.6711, 0.6712, 0.0157], ["N", 0.8285, 0.9984, 0.0144], ["N", 0.6645, 0.169, 0.0134], ["N", 0.8223, 0.4938, 0.0131], ["N", 0.0029, 0.8311, 0.0107], ["N", 0.9943, 0.337, 0.0121], ["Ga", 0.1666, 0.6663, 0.0535], ["Ga", 0.3344, 0.0007, 0.0538], ["Ga", 0.1668, 0.1669, 0.0556], ["Ga", 0.3325, 0.5009, 0.0548], ["Ga", 0.4987, 0.8322, 0.0536], ["Ga", 0.4995, 0.3348, 0.0542], ["Ga", 0.6675, 0.6682, 0.0554], ["Ga", 0.8321, 0.9995, 0.0545], ["Ga", 0.6662, 0.1668, 0.0541], ["Ga", 0.8315, 0.4984, 0.0543], ["Ga", 0.0012, 0.8329, 0.0536], ["Ga", 0.9986, 0.3339, 0.054], ["N", 0.0, 0.5, 0.0678], ["N", 0.1667, 0.8333, 0.0678], ["N", 0.0, 0.0, 0.0678], ["N", 0.1667, 0.3333, 0.0678], ["N", 0.3333, 0.6667, 0.0678], ["N", 0.3333, 0.1667, 0.0678], ["N", 0.5, 0.5, 0.0678], ["N", 0.6667, 0.8333, 0.0678], ["N", 0.5, 0.0, 0.0678], ["N", 0.6667, 0.3333, 0.0678], ["N", 0.8333, 0.6667, 0.0678], ["N", 0.8333, 0.1667, 0.0678], ["Ga", 0.0, 0.5, 0.1088], ["Ga", 0.1667, 0.8333, 0.1088], ["Ga", 0.0, 0.0, 0.1088], ["Ga", 0.1667, 0.3333, 0.1088], ["Ga", 0.3333, 0.6667, 0.1088], ["Ga", 0.3333, 0.1667, 0.1088], ["Ga", 0.5, 0.5, 0.1088], ["Ga", 0.6667, 0.8333, 0.1088], ["Ga", 0.5, 0.0, 0.1088], ["Ga", 0.6667, 0.3333, 0.1088], ["Ga", 0.8333, 0.6667, 0.1088], ["Ga", 0.8333, 0.1667, 0.1088], ["N", 0.1667, 0.6667, 0.1223], ["N", 0.3333, 1.0, 0.1223], ["N", 0.1667, 0.1667, 0.1223], ["N", 0.3333, 0.5, 0.1223], ["N", 0.5, 0.8333, 0.1223], ["N", 0.5, 0.3333, 0.1223], ["N", 0.6667, 0.6667, 0.1223], ["N", 0.8333, 1.0, 0.1223], ["N", 0.6667, 0.1667, 0.1223], ["N", 0.8333, 0.5, 0.1223], ["N", 0.0, 0.8333, 0.1223], ["N", 1.0, 0.3333, 0.1223], ["Ga", 0.1667, 0.6667, 0.1633], ["Ga", 0.3333, 1.0, 0.1633], ["Ga", 0.1667, 0.1667, 0.1633], ["Ga", 0.3333, 0.5, 0.1633], ["Ga", 0.5, 0.8333, 0.1633], ["Ga", 0.5, 0.3333, 0.1633], ["Ga", 0.6667, 0.6667, 0.1633], ["Ga", 0.8333, 1.0, 0.1633], ["Ga", 0.6667, 0.1667, 0.1633], ["Ga", 0.8333, 0.5, 0.1633], ["Ga", 0.0, 0.8333, 0.1633], ["Ga", 1.0, 0.3333, 0.1633], ["N", 0.0, 0.5, 0.1767], ["N", 0.1667, 0.8333, 0.1767], ["N", 0.0, 0.0, 0.1767], ["N", 0.1667, 0.3333, 0.1767], ["N", 0.3333, 0.6667, 0.1767], ["N", 0.3333, 0.1667, 0.1767], ["N", 0.5, 0.5, 0.1767], ["N", 0.6667, 0.8333, 0.1767], ["N", 0.5, 0.0, 0.1767], ["N", 0.6667, 0.3333, 0.1767], ["N", 0.8333, 0.6667, 0.1767], ["N", 0.8333, 0.1667, 0.1767], ["Ga", 0.0, 0.5, 0.2177], ["Ga", 0.1667, 0.8333, 0.2177], ["Ga", 0.0, 0.0, 0.2177], ["Ga", 0.1667, 0.3333, 0.2177], ["Ga", 0.3333, 0.6667, 0.2177], ["Ga", 0.3333, 0.1667, 0.2177], ["Ga", 0.5, 0.5, 0.2177], ["Ga", 0.6667, 0.8333, 0.2177], ["Ga", 0.5, 0.0, 0.2177], ["Ga", 0.6667, 0.3333, 0.2177], ["Ga", 0.8333, 0.6667, 0.2177], ["Ga", 0.8333, 0.1667, 0.2177], ["N", 0.1667, 0.6667, 0.2311], ["N", 0.3333, 1.0, 0.2311], ["N", 0.1667, 0.1667, 0.2311], ["N", 0.3333, 0.5, 0.2311], ["N", 0.5, 0.8333, 0.2311], ["N", 0.5, 0.3333, 0.2311], ["N", 0.6667, 0.6667, 0.2311], ["N", 0.8333, 1.0, 0.2311], ["N", 0.6667, 0.1667, 0.2311], ["N", 0.8333, 0.5, 0.2311], ["N", 0.0, 0.8333, 0.2311], ["N", 1.0, 0.3333, 0.2311], ["H", 0.3333, 1.0, 0.2525], ["H", 0.1667, 0.1667, 0.2525], ["H", 0.3333, 0.5, 0.2525], ["H", 0.5, 0.8333, 0.2525], ["H", 0.6667, 0.6667, 0.2525], ["H", 0.6667, 0.1667, 0.2525], ["H", 0.8333, 0.5, 0.2525], ["H", 0.0, 0.8333, 0.2525], ["H", 1.0, 0.3333, 0.2525], ["Al", 0.6911, 0.0097, 0.8415], ["Al", 0.4227, 0.6022, 0.708], ["O", 0.3136, 0.5189, 0.7378], ["O", 0.9832, 0.0178, 0.7112], ["O", 0.6215, 0.9022, 0.8712], ["O", 0.9039, 0.1889, 0.7197], ["O", 0.4444, 0.0199, 0.8808], ["O", 0.0856, 0.1886, 0.7519], ["O", 0.1196, 0.559, 0.8456], ["O", 0.025, 0.59, 0.7933], ["P", 0.7528, 0.6665, 0.8074], ["P", 0.6944, 0.0093, 0.9505], ["O", 0.8113, 0.385, 0.8296], ["P", 0.1592, 0.1784, 0.9547], ["O", 0.9472, 0.9209, 0.6254], ["O", 0.9366, 0.0823, 0.8016], ["P", 0.2667, 0.6854, 0.8423], ["O", 0.1655, 0.3133, 0.9643], ["O", 0.3336, 0.3379, 0.666], ["O", 0.8199, 0.1487, 0.9613], ["O", 0.4125, 0.601, 0.6722], ["Al", 0.4497, 0.1698, 0.8735], ["O", 0.1463, 0.1773, 0.9223], ["O", 0.836, 0.8473, 0.8632], ["O", 0.0134, 0.3282, 0.814], ["O", 0.8295, 0.9929, 0.7517], ["O", 0.5927, 0.2716, 0.7993], ["P", 0.6285, 0.0462, 0.6581], ["O", 0.6255, 0.6463, 0.8237], ["O", 0.7662, 0.6175, 0.9619], ["O", 0.4117, 0.8204, 0.9244], ["Al", 0.5494, 0.6845, 0.6447], ["O", 0.8382, 0.3485, 0.6119], ["O", 0.3076, 0.1374, 0.8486], ["O", 0.8195, 0.7229, 0.7132], ["O", 0.6941, 0.952, 0.6646], ["O", 0.8732, 0.6969, 0.8295], ["Al", 0.7952, 0.9411, 0.7862], ["O", 0.8733, 0.1269, 0.8482], ["O", 0.3218, 0.7452, 0.871], ["O", 0.6976, 0.4871, 0.6907], ["O", 0.7348, 0.43, 0.9264], ["P", 0.6579, 0.2714, 0.8275], ["O", 0.0287, 0.7782, 0.8696], ["O", 0.6904, 0.9984, 0.9189], ["O", 0.0287, 0.34, 0.672], ["O", 0.6725, 0.8139, 0.6218], ["P", 0.6908, 0.625, 0.6966], ["O", 0.3776, 0.6531, 0.6262], ["O", 0.1271, 0.2082, 0.8356], ["Al", 0.248, 0.2084, 0.7661], ["O", 0.6442, 0.7183, 0.9117], ["O", 0.2126, 0.8854, 0.7701], ["O", 0.2542, 0.0919, 0.7421], ["P", 0.9895, 0.8111, 0.637], ["O", 0.0299, 0.0455, 0.9651], ["O", 0.2993, 0.0983, 0.6787], ["O", 0.4653, 0.7573, 0.7279], ["O", 0.7367, 0.1909, 0.6681], ["P", 0.2773, 0.7537, 0.9413], ["Al", 0.7387, 0.88, 0.8963], ["Al", 0.4253, 0.0716, 0.6958], ["O", 0.6551, 0.8999, 0.8108], ["O", 0.2176, 0.1204, 0.7993], ["Al", 0.9813, 0.863, 0.704], ["O", 0.4953, 0.6751, 0.7754], ["O", 0.4961, 0.2474, 0.9092], ["O", 0.1582, 0.699, 0.9198], ["Al", 0.0484, 0.2449, 0.6468], ["O", 0.8787, 0.6704, 0.6248], ["O", 0.5123, 0.6279, 0.9721], ["P", 0.9548, 0.1001, 0.734], ["O", 0.901, 0.1296, 0.6261], ["O", 0.1215, 0.943, 0.9177], ["O", 0.5614, 0.0028, 0.9625], ["O", 0.0891, 0.0642, 0.8762], ["O", 0.5986, 0.0404, 0.6262], ["O", 0.0575, 0.9439, 0.8308], ["O", 0.2682, 0.6351, 0.9598], ["P", 0.9477, 0.8246, 0.8511], ["Al", 0.5229, 0.7149, 0.811], ["O", 0.4907, 0.9915, 0.6736], ["O", 0.5834, 0.2948, 0.8523], ["P", 0.2329, 0.9452, 0.7408], ["Al", 0.3328, 0.4752, 0.644], ["P", 0.5694, 0.3394, 0.9338], ["O", 0.5, 0.5167, 0.6272], ["O", 0.8262, 0.3804, 0.7098], ["Al", 0.9872, 0.4733, 0.8194], ["O", 0.3606, 0.9603, 0.7248], ["O", 0.7074, 0.8851, 0.9626], ["Al", 0.4649, 0.8835, 0.8891], ["O", 0.5767, 0.2729, 0.9617], ["O", 0.264, 0.792, 0.8218], ["P", 0.9823, 0.1887, 0.825], ["O", 0.5627, 0.2367, 0.7038], ["O", 0.719, 0.5392, 0.7909], ["O", 0.5208, 0.4446, 0.9378], ["O", 0.6858, 0.6906, 0.6688], ["P", 0.3874, 0.6624, 0.7533], ["O", 0.1041, 0.8483, 0.7232], ["O", 0.1801, 0.3645, 0.6242], ["O", 0.4118, 0.3489, 0.7701], ["P", 0.2708, 0.1849, 0.6575], ["Al", 0.1821, 0.7353, 0.7882], ["P", 0.0588, 0.0302, 0.9058], ["Al", 0.8824, 0.2791, 0.6919], ["P", 0.8465, 0.5637, 0.9427], ["O", 0.3686, 0.6423, 0.8294], ["Al", 0.0732, 0.778, 0.9048], ["O", 0.8143, 0.7949, 0.7886], ["O", 0.1349, 0.8517, 0.6261], ["O", 0.5627, 0.5756, 0.7146], ["P", 0.6868, 0.3732, 0.7131], ["O", 0.2596, 0.8546, 0.9618], ["O", 0.6394, 0.1248, 0.8303], ["Al", 0.8101, 0.9557, 0.6381], ["O", 0.9062, 0.9672, 0.9135], ["O", 0.9904, 0.8219, 0.6684], ["O", 0.1117, 0.1287, 0.6559], ["O", 0.3293, 0.1719, 0.6289], ["Al", 0.5989, 0.6293, 0.9417], ["O", 0.6666, 0.4084, 0.7424], ["O", 0.2849, 0.6932, 0.7674], ["O", 0.2928, 0.1766, 0.9628], ["Al", 0.5793, 0.3864, 0.7751], ["O", 0.911, 0.6691, 0.9199], ["O", 0.9406, 0.5321, 0.9606], ["P", 0.1851, 0.1036, 0.83]]}, "definitions": "The barrier for holes is the channel's valence edge less the insulator's, and that for electrons is the insulator's conduction edge less the channel's. By our own rule, the glass's valence edge passes over one filled level for every 20 anions, which in oxides usually puts it 0.2 to 0.7 eV under the highest, and with nitrogen can put it further. Its conduction edge passes over up to as many empty levels that are spread over fewer than ten atoms.", "run_times": ["r²SCAN and HSE06 on the channel's crystal (4 atoms): 11 s on 16 vCPUs (Intel Xeon).", "melt, quench and vibrations of the glass with PET-MAD, 6 runs (114 atoms): 1,860 to 2,666 s each on 4 vCPUs (AMD EPYC, Intel Xeon).", "r²SCAN relaxation of the glass in the DFT code, 6 runs (114 atoms): 264 to 468 s each on 16 vCPUs (AMD EPYC, Intel Xeon).", "levels of the glass in the DFT code, once with HSE06 and twice with dielectric-dependent PBE0, 6 runs (114 atoms): 201 to 422 s each on 16 vCPUs (AMD EPYC).", "melt and quench of the insulator on the channel with PET-MAD, 10 runs (297 atoms): 1,258 to 1,915 s each on 16 vCPUs (AMD EPYC).", "r²SCAN relaxation of the stack in the DFT code, 10 runs (387 atoms): 338 to 1,121 s each on 16 vCPUs (AMD EPYC, Intel Xeon)."]}